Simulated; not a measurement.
{"formula": "Al2AsP", "space_group": "I-42d", "property": "second-order optical susceptibility", "method": {"name": "r²SCAN perturbation theory to third order, for the electrons at low frequency with the ions held", "program": "The DFT code, with our own scripts for the figures over directions", "known_error": "In our tests on 17 crystals with gaps over 1.5 eV in r²SCAN, a main entry was typically 15% from the one measured with infrared light and at worst 3 times it, in NaNO₂, and small entries were far rougher."}, "notes": ["The response has local fields but no excitons, and keeps r²SCAN's own gap, which is about 1.8 eV on its k-mesh, though a mesh can miss the band edges.", "d is half of χ⁽²⁾, in Voigt's notation with x, y and z along a, b and c. Symmetry, and Kleinman's at low frequency, gives the entries that aren't listed, and all change sign in the inverted crystal.", "A powder's d is Kurtz and Perry's root mean square over orientations, which ignores phase matching. The largest d is a size, without its sign.", "A direction in square brackets is a lattice vector's.", "The remaining notes are on the crystal's structure and ground state.", "The gap in r²SCAN is typically 20 to 30% too narrow, by our tests."], "structure": {"cell": {"a": 5.578, "c": 11.148}, "sites": [["Al", "8d", 0.2611, 0.25, 0.125], ["As", "4a", 0, 0, 0], ["P", "4b", 0, 0, 0.5]], "relaxed_in": "r²SCAN", "starting_structure": "a calculated one from the Alexandria database"}, "values": {"powder_d_pm_per_V": 17.1, "largest_d_with_pump_and_harmonic_polarised_alike_pm_per_V": 23.3, "light_polarised_for_that_d": "along [221]", "d_pm_per_V": {"d14": -20.2}, "refractive_indices_for_light_polarised": {"across c": 2.789, "along c": 2.788}, "miller_ratio_pm_per_V": 0.055}, "ground_state": {"method": "r²SCAN", "program": "dft", "energy_above_hull_meV_per_atom": 3, "magnetic_order": "none"}, "notes_on_the_results": {"notes": ["Miller's ratio is the powder's d over the cube of the mean linear susceptibility. The run bounds its own numerical error at 0.01 pm/V in an entry of d."]}, "run_times": {"this_property": ["r²SCAN DFPT Raman tensors and χ⁽²⁾ with their ground state (8 atoms, 4×4×4 k-mesh, 8×8×8 k-mesh for the density and further k-points of its own for the field's response): 95 s on 16 vCPUs (AMD EPYC)."]}}